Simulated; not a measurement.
{"formula": "ZnBe3Te4", "space_group": "P-43m", "property": "point defect", "of": {"defect": "Be vacancy"}, "method": {"name": "HSE06 supercell at one k-point, with the atoms held where r²SCAN left them after a search in PBEsol, and corrected for its size", "program": "VASP 6.6.1, with our DFT code for the band gap and the permittivities, and pydefect 0.10.1 for the correction", "known_error": "This sort of defect wasn't checked systematically, but donors' levels deeper than 0.1 eV were 0.3 eV from measured ones on average, and anion vacancies' 0.5 eV."}, "notes": ["At a charge of 0 or above, the vacancy's holes can bond the anions around it in many ways. So further starting structures brought those anions together, or moved one towards the empty site. The most promising new structures, if any, were also relaxed in r²SCAN, and count where it finds them clearly lower. A still lower one isn't ruled out.", "Each charge's spin was chosen at a k-point that splits degenerate levels, and in PBEsol unless another came close there, so a higher one may be the true one.", "The remaining notes are on the crystal's structure and ground state.", "The gap in r²SCAN is typically 20 to 30% too narrow, by our tests.", "With spin–orbit coupling a gap in r²SCAN is usually too narrow, so it needn't be nearer the real one than the gap without."], "caution": "Some of these results are doubtful; see the notes after them.", "values": {"host_band_gap_eV": 2.71, "stable_charges": [0, -1, -2], "transition_levels": [{"charges": "0/-1", "above_valence_band_eV": 0.38, "below_conduction_band_eV": 2.33}, {"charges": "-1/-2", "above_valence_band_eV": 0.7, "below_conduction_band_eV": 2.01}]}, "structure": {"cell": {"a": 5.777}, "sites": [["Zn", "1a", 0, 0, 0], ["Be", "3c", 0, 0.5, 0.5], ["Te", "4e", 0.2595, 0.2595, 0.2595]], "relaxed_in": "r²SCAN", "starting_structure": "a calculated one, made by putting other elements into a structure from the Materials Project or the Crystallography Open Database and relaxing it with the learned potential PET-OMat"}, "ground_state": {"method": "r²SCAN", "program": "our DFT code", "energy_above_hull_meV_per_atom": 17, "magnetic_order": "none"}, "notes_on_the_results": {"notes": ["Charges from +4 to −2 were calculated, in a supercell of 48 atoms whose images lie 10.0 Å apart. There, at one mean-value k-point, away from Γ, VASP relaxed 39 defect structures with PBEsol, and then, with r²SCAN, the best at each charge that the defect held. A relaxation stops, often at its first step in the second functional, once it is predicted to gain under 4 meV more in the first or 8 meV in the second, and that gain is counted. One that runs out of steps may have up to 50 meV left. The size correction (after Kumagai and Oba) uses a static permittivity of 8.8.", "VASP then ran HSE06 on five of the defect's structures and on the perfect cell, with the atoms held. Those are the states that were stable in r²SCAN or might become so, and the hybrid hasn't tested any other charge. The valence-band top is the perfect cell's highest level, moved by r²SCAN's step from its k-point to the true top, and the gap of 2.7 eV is HSE06's by our DFT code. These values leave out spin–orbit coupling, which narrows the ground state's gap by 0.28 eV.", "As the Fermi level rises through the gap, the defect's charge goes from 0 to −1, then −2. (0/−1) lies 0.38 eV above the valence-band top and 2.33 eV below the conduction-band bottom. (−1/−2) lies 0.70 eV above the valence-band top and 2.01 eV below the conduction-band bottom. No positive state was found to be stable in the gap.", "Counting from the valence-band top, the study from r²SCAN's energies, in the same gap, has (0/−1) at 0.42 eV; (−1/−2) at 0.82 eV.", "At a charge of −2, its 4 nearest Te (at first 2.47 Å away) move by under 0.05 Å on average. At a charge of −1, with one unpaired electron and 67% of the atoms' spin on four Te, its 4 nearest Te (at first 2.47 Å away) move by under 0.05 Å on average. At a charge of 0, with two unpaired electrons and 68% of the atoms' spin on four Te, its 4 nearest Te (at first 2.47 Å away) move by under 0.05 Å on average.", "HSE06 often makes so wide a gap too narrow, by a few tenths of an eV or, in the widest, by over 2 eV, so levels may lie further from one edge or both than is given, and one just inside the true gap may be missed."]}, "run_times": {"this_property": ["Our DFT code, r²SCAN single point (8 atoms, 54 k-points): 6 s on 4 vCPUs (AMD EPYC).", "Our DFT code, HSE06 single point (8 atoms, 54 k-points): 15 s on 16 vCPUs (AMD EPYC).", "Our DFT code, r²SCAN single point with band energies (8 atoms, 5×5×5 k-mesh, bands at 4 k-points): 8 s on 4 vCPUs (AMD EPYC).", "Our DFT code, r²SCAN DFPT Γ-point phonons, permittivity and Born charges with their ground state (8 atoms, 5×5×5 k-mesh, further k-points of its own for the field's response): 18 s on 16 vCPUs (AMD EPYC).", "pydefect, finite-size charge corrections, 53 runs: 2 to 3 s each on 4 vCPUs (AMD EPYC), summing to 2.2 min.", "Its runs, timed or not, include those on the perfect crystal, and the semilocal search for the defect's structures."]}}